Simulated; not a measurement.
{"formula": "Y3Se2S", "space_group": "P-3m1", "property": "orbital make-up of the electronic states", "method": {"name": "r²SCAN, with Löwdin's projections of the states", "program": "our DFT code", "known_error": "In our tests on 61 crystals, our DFT code and VASP agreed within 0.05 eV on a centre and 1 point on a share nine times in ten, but another choice of orbitals often changes a share by 10 to 60% of itself, and typically moves a centre by 0.1 eV, or by 0.3 for an early metal's d and 0.7 for a metal's p."}, "notes": ["Our DFT code projects the states on free atoms' orbitals, made orthogonal by Löwdin's method, and our own script averages over energy, so counts and shares are approximate.", "A shell's centre is the mean energy of the middle 80% of its filled states, over all its element's atoms, and its marks are the means around their 10% and 90% points. Its count includes its share of the bonds, so a formally empty shell has one too.", "Energies are from the Fermi level, and states are counted down to −17 eV. A shell may have gaps between its marks, so its centre is a mean and needn't be a level. Weight in a distant band can pull a mark far out, and the centre too.", "Densities of states are of both spins, and are converged to about 5%, except beside narrow peaks and in dips. Those at the Fermi level are averaged over about 0.1 eV, so beside a steep edge they take in its tail.", "The rest of the states lies in shells that aren't named, such as most elements' outer s, or in no orbital, as between the atoms. Most metals' empty p shells aren't projected on, so their neighbours' counts and shares take in part of that weight.", "The d shell of Y is wide enough to take in part of the neighbours' states, so its weight in the filled states and at the Fermi level can be too high.", "These states are calculated without spin–orbit coupling, which would split Se 4p."], "values": {"filled_shells": {"Y 4d": {"electrons_per_atom": 2.2, "centre_eV": null, "lower_mark_eV": null, "upper_mark_eV": -0.3}, "Se 4p": {"electrons_per_atom": 4.6, "centre_eV": -5.26, "lower_mark_eV": -6.5, "upper_mark_eV": -4.3}, "S 3p": {"electrons_per_atom": 4.6, "centre_eV": -5.69, "lower_mark_eV": -6.7, "upper_mark_eV": -4.7}}, "states_at_the_fermi_level_per_eV_per_atom": 0.5, "mean_states_per_eV_per_atom_in_ranges_from_the_fermi_level": {"−1.5 to 0 eV": 0.29, "−0.3 to 0 eV": 0.45, "0 to 0.3 eV": 0.52, "0 to 1.5 eV": 0.65}, "shares_at_the_fermi_level_percent": {"Y 4d": 84, "Se 4p": 5, "S 3p": 2, "the rest": 9}, "states_at_the_fermi_level_per_eV_per_atom_of_its_element": {"Y 4d": 0.84, "Se 4p": 0.083, "S 3p": 0.07}}, "structure": {"cell": {"a": 4.008, "c": 9.893}, "sites": [["Y", "1a", 0, 0, 0], ["Y", "2d", "1/3", "2/3", 0.3479], ["Se", "2d", "1/3", "2/3", 0.8282], ["S", "1b", 0, 0, 0.5]], "relaxed_in": "r²SCAN", "starting_structure": "a calculated one from the Open Quantum Materials Database"}, "ground_state": {"method": "r²SCAN", "program": "our DFT code", "energy_above_hull_meV_per_atom": 16, "magnetic_order": "none"}, "notes_on_the_results": {"notes": ["Part of Y 4d lies far down, among the s bands, which pull its lower mark down to −11.1 eV, and can pull its centre too, which comes out at −3.91 eV, so neither is given as a value.", "Within 1.5 eV of the Fermi level the density of states, per eV and atom and averaged over about 0.1 eV, is highest (0.89) at the upper end of that range. Within 1.5 eV of the Fermi level it is lowest (0.16) at the lower end of that range."]}, "run_times": {"this_property": ["Our DFT code, r²SCAN single point with density of states (6 atoms, 400 k-points, 2,527-point k-mesh for the density of states): 11 s on 16 vCPUs (AMD EPYC)."]}}